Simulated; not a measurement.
{"formula": "CaAgAuZn2", "space_group": "Imm2", "property": "relaxed structure and formation energy", "method": {"name": "r²SCAN", "program": "dft", "known_error": "On alloys and other crystals with few anions or none in our tests, it missed measured formation enthalpies by 0.05 eV per atom and volumes by 1.5% on average. Its competing phases and elements may have used any of our builds. Put on one zero, their energies agreed within 0.13 meV per atom in nine of ten, but about one magnetic run in fifty ended in another state."}, "notes": ["The values with spin–orbit coupling rest on a further run, with no atom moved. All the others leave it out.", "The hull is built from a list of measured and predicted phases of these elements, in the same method. Most of those were relaxed by a learned potential and then loosely by DFT, which in a few left the potential's cell as it was.", "In our tests the cohesive energies of 22 transition metals missed by 0.4 eV per atom on average, and a compound carries its elements' errors in proportion.", "The states at the Fermi level are averaged over about 0.1 eV.", "A label such as Zn1 counts that element's sites, in the structure's order.", "The formation energy is relative to fcc Ca, fcc Ag, fcc Au and hcp Zn.", "Our list of phases has no other structure of this formula, so none was compared."], "values": {"formation_energy_eV_per_atom": -0.361, "energy_above_hull_meV_per_atom": 66, "cohesive_energy_eV_per_atom": 2.63, "band_gap_eV": 0.0, "states_at_fermi_level_per_eV_per_atom": 0.35, "unenhanced_sommerfeld_coefficient_mJ_per_K2_per_mol_of_atoms": 0.83, "density_g_per_cm3": 7.93, "volume_Å3_per_atom": 19.92, "magnetic_order": "none", "formation_energy_with_spin_orbit_eV_per_atom": -0.369, "band_gap_with_spin_orbit_eV": 0.0, "states_at_fermi_level_with_spin_orbit_per_eV_per_atom": 0.35, "dimensions_of_bonding": 3, "is_polar": true, "nearest_neighbours_Å": {"Au–Zn": 2.52, "Ag–Zn": 2.56, "Zn–Zn": 2.64, "Ca–Au": 3.11}, "neighbours": {"Ca": "4 Au at 3.11 Å, 8 Zn (4 at 3.20, 2 at 3.61 and 2 at 3.62 Å) and 4 Ag (2 at 3.60 and 2 at 3.64 Å)", "Ag": "6 Zn (2 at 2.56 and 4 at 2.89 Å), 2 Au at 2.79 Å and 4 Ca (2 at 3.60 and 2 at 3.64 Å)", "Au": "3 Zn (1 at 2.52 and 2 at 2.71 Å), 2 Ag at 2.79 Å and 4 Ca at 3.11 Å", "Zn1": "1 Au at 2.52 Å, 2 Ag at 2.56 Å, 2 Zn at 2.64 Å and 4 Ca at 3.20 Å", "Zn2": "2 Zn at 2.64 Å, 2 Au at 2.71 Å, 4 Ag at 2.89 Å and 4 Ca (2 at 3.61 and 2 at 3.62 Å)"}, "lowest_mixture_of_other_formulas": [{"formula": "CaAg6Zn6", "space_group": "Immm", "share_of_atoms": 0.433, "formation_energy_eV_per_atom": -0.157, "structure_is_from": "OQMD"}, {"formula": "Ca3Au4Zn4", "space_group": "Immm", "share_of_atoms": 0.367, "formation_energy_eV_per_atom": -0.619, "structure_is_by_analogy": true}, {"formula": "CaAuZn", "space_group": "Pnma", "share_of_atoms": 0.2, "formation_energy_eV_per_atom": -0.66, "structure_is_by_analogy": true}], "energy_above_that_mixture_meV_per_atom": 66}, "structure": {"cell": {"a": 4.129, "b": 4.04, "c": 11.937}, "sites": [["Ca", "2a", 0, 0, 0], ["Ag", "2b", 0, 0.5, 0.2532], ["Au", "2a", 0, 0, 0.5964], ["Zn", "2a", 0, 0, 0.3856], ["Zn", "2b", 0, 0.5, 0.7481]], "relaxed_in": "r²SCAN", "before_relaxation": {"source": "a calculated one from the Alexandria database", "space_group": "Imm2", "cell": {"a": 3.928, "b": 4.242, "c": 12.304}, "sites": [["Ca", "2a", 0, 0, 0], ["Ag", "2b", 0, 0.5, 0.2622], ["Au", "2a", 0, 0, 0.5947], ["Zn", "2a", 0, 0, 0.3867], ["Zn", "2b", 0, 0.5, 0.7372]]}}, "notes_on_the_results": {"notes": ["DFT reaches this structure both by itself and after a learned potential has taken the relaxation's first steps. No distortion of lower symmetry was looked for, except any that an order of spins or orbitals brings, so the crystal may be unstable against one.", "No lower state came from starting with parallel spins."]}, "run_times": {"relaxation_and_ground_state": ["The learned potential PET-MAD, first guess at the structure, which DFT may not use (5 atoms): 11 s on 4 vCPUs (AMD EPYC).", "r²SCAN single point, 6 runs (5 atoms): from 8 s (288 k-points, light settings) to 27 s (864 k-points) on 4 vCPUs, summing to 94 s.", "r²SCAN relaxation, 3 runs (5 atoms): from 11 s (147 k-points, 6 steps) to 25 s (392 k-points, 7 steps) on 4 vCPUs, summing to 58 s.", "r²SCAN single point with band energies (5 atoms, 480 k-points, bands at 331 k-points): 44 s on 4 vCPUs (AMD EPYC).", "r²SCAN single point with density of states (5 atoms, 243 k-points, 1,944-point k-mesh for the density of states): 14 s on 4 vCPUs (AMD EPYC).", "r²SCAN+SOC single point with density of states (5 atoms, 243 k-points, 1,944-point k-mesh for the density of states): 26 s on 16 vCPUs (AMD EPYC).", "Together these used 22 vCPU-minutes."]}}